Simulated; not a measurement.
{"subject": "Diffusion of one Cr adatom on Cu(100)", "series": ["Adatoms on Cu(100), in which the adatom changes", "Cr adatoms on metals' fcc (100) faces, in which the substrate's metal changes"], "substrate": "The cell has Cu₈₀ and one adatom, in 10.07 × 10.07 Å at 90°, and is 22.6 Å high. It was cut from the fcc crystal (a = 3.561 Å in r²SCAN+rVV10), with close-packed rows along x, and its lowest 32 atoms are held. The clean slab was relaxed in each semilocal method, also from one random shake, which found nothing lower by over 0.02 eV. No other reconstruction was tried, whatever the real face does.", "method": {"r²SCAN+rVV10": "Plane-wave PAW in the DFT code, with a cutoff of 510 eV (the middle of a smooth one), 3 × 3 k-points centred on Γ, Gaussian smearing of 0.15 eV extrapolated to zero, and a dipole correction. Spin is collinear, with a free moment. Each site and saddle is converged to 0.03 eV/Å on DFT's own forces, and each saddle's DFT curvature along its path is negative or nearly zero, unless a doubt says otherwise. Forces had an SCF tolerance of 1e-6 eV an atom, which is looser than the default. Each energy had the default, and the program's search for lower electronic states.", "PBEsol": "Converged in the same way at its own lattice constant (+0.1%), with a cutoff of 420 eV. Its points began at r²SCAN+rVV10's, and it had no search of its own for other sites or paths.", "RPBE": "Converged in the same way at its own lattice constant (+3.2%), with a cutoff of 420 eV. Its points began at r²SCAN+rVV10's, and it had no search of its own for other sites or paths.", "search": "The learned potential PET-OMat-S v1.0.0, corrected to this case's 15 r²SCAN+rVV10 points, proposed the structures. From 5 unlike places it found 1 site and traced 1 path between sites, and 3 exchanges with one surface atom, of which DFT followed the lowest if it came within about 0.6 eV of the hops. Every energy here is DFT's, but which sites a saddle joins, and the stability of each point in other directions, rest on that corrected potential. An exchange that DFT didn't follow can still end far below the adatom's lowest site.", "left_out": "The energies have no zero-point or thermal part, and no spin–orbit coupling. The cell is neutral, and the surface has no defects but those named."}, "known_errors": ["Against 87 measured barriers on flat faces, mostly of metals, r²SCAN+rVV10's median error is 26% (0.08 eV), more often too high than too low, which misses our mark of 20%. Between cases that share an adatom or a substrate and differ by over 0.1 eV, it has the right order in 169 of 186 pairs, with a mean error of 47% of the mean difference. The measurements have errors too, and those of different laboratories sometimes differ severalfold. On the 67 that all three have, the median errors are 25% in r²SCAN+rVV10, 26% in PBEsol and 19% in RPBE.", "Against 26 measured adsorption energies of metal atoms, nearly all on metals, r²SCAN+rVV10's median error is 26% (0.53 eV; always guessing the measured median gives 15%), and it binds too strongly in 21. That misses our mark of 10%.", "A harder search from other starts, begun on another potential, was made for 24 random cases of this sort. It changed none of 31 barriers by over 0.03 eV, and 2 more had a value in only one of the searches. Rearranged structures are only met by chance, and it met one over 0.1 eV below the usual search's lowest in 1 of those cases. In one its lowest site was 1.6 eV (20%) higher.", "In 15 random cases on flat metals, two more layers with a finer k-mesh and more vacuum changed barriers by a mean of 0.01 eV (2% of their mean size) and at most 0.03 eV, and adsorption energies by a mean of 0.04 eV (1% or less of their mean size) and at most 0.14 eV. In 1 case the larger cell gave no barrier. In one more the two cells' lowest sites were unlike structures, 2.8 eV apart.", "In 11 random cases on flat metals, a wider cell changed barriers by a mean of 0.01 eV (3% of their mean size) and at most 0.07 eV, and adsorption energies by a mean of 0.04 eV (1% of their mean size) and at most 0.11 eV. In one more the two cells' lowest sites were unlike structures, 1.1 eV apart."], "meanings": "An adsorption energy is from the clean slab and the free atom, and is negative where the atom binds. A barrier for hopping is the highest saddle on the lowest route that was found from the adatom's lowest site to a copy of it, less that site's energy. A structure counts as rearranged, and not as a site, if an atom of the slab has left its place, or if the adatom lies over 2 Å below where it would touch the slab from above (by covalent radii).", "energies_eV": {"barrier for hopping, in the easiest direction": {"r²SCAN+rVV10": 0.37, "PBEsol": 0.441, "RPBE": 0.369}, "adsorption energy": {"r²SCAN+rVV10": -2.451, "PBEsol": -2.674, "RPBE": -1.964}}, "agreement_between_methods": ["The barrier for hopping spans 0.072 eV among these 3 methods, or 18% of their mean size.", "The adsorption energy spans 0.710 eV among these 3 methods, or 30% of their mean size.", "They agree on the sign of each energy that more than one of them gives."], "rates_per_second": {"about": "At 25, 100, 250 and 400 °C, for crossing one copy of that saddle from the site that its barrier counts from, by transition-state theory with no tunnelling or recrossing. Every method takes r²SCAN+rVV10's prefactors, which treat the adatom alone, on a held slab, as a quantum harmonic oscillator. The prefactors haven't been checked against measurements, and an error of 0.1 eV in a barrier changes a rate 49-fold at 25 °C and 5.6-fold at 400 °C.", "hopping, in the easiest direction": {"prefactor": "3.1e12, 3.1e12, 3.1e12, 3.1e12 (from vibrations of 3.1, 3.1 and 4.9 THz at the site, and 2.9 and 5.2 THz across the saddle)", "r²SCAN+rVV10": "1.7e6, 3.1e7, 8.5e8, 5.3e9", "PBEsol": "1.1e5, 3.5e6, 1.8e8, 1.6e9", "RPBE": "1.8e6, 3.2e7, 8.7e8, 5.4e9", "fastest_over_slowest": "16, 9.4, 4.9, 3.5"}}, "routes_in_r²SCAN+rVV10": {"barrier for hopping, in the easiest direction": "Routes of this height span the whole plane. On the corrected potential one of them has 1 move, of 2.5 Å, and advances by (0.0, 2.5) Å."}, "sites_and_saddles_in_r²SCAN+rVV10": {"lowest site": {"place": "a fourfold hollow", "nearest_neighbours_A": "4 Cu at 2.57", "height_over_the_clean_slab's_outermost_atom_A": 1.85, "most_displaced_atom_of_the_slab": "Cu, by 0.02 Å", "adatom's_Bader_charge_e": 0.49, "adatom's_Hirshfeld_moment_muB": 4.54, "cell's_moment_muB": 4.89, "change_in_the_work_function_eV": -0.54, "atoms_around_the_adatom_A": "Cr 0.00 0.00 0.00; Cu 1.27 -1.27 -1.84; Cu -1.27 -1.27 -1.84; Cu 1.27 1.27 -1.84; Cu -1.27 1.27 -1.84; Cu 0.00 0.00 -3.60"}, "saddle of the hop": {"energy_over_the_lowest_site_eV": 0.37, "place": "a bridge", "nearest_neighbours_A": "1 Cu at 2.45, 1 Cu at 2.46", "height_over_the_clean_slab's_outermost_atom_A": 2.0, "most_displaced_atom_of_the_slab": "Cu, by 0.09 Å", "adatom's_Bader_charge_e": 0.46, "adatom's_Hirshfeld_moment_muB": 4.72, "cell's_moment_muB": 5.03, "change_in_the_work_function_eV": -0.59, "adatom's_rough_share_of_the_motion_along_the_path": 0.96, "atoms_around_the_adatom_A": "Cr 0.00 0.00 0.00; Cu -1.29 0.00 -2.09; Cu 1.30 0.00 -2.08; Cu -1.24 -2.48 -1.96; Cu -1.24 2.48 -1.96; Cu 1.26 2.48 -1.96; Cu 1.26 -2.48 -1.96; Cu 0.01 -1.27 -3.77; Cu 0.01 1.28 -3.77"}}, "clean_surface": {"work_function_eV": {"r²SCAN+rVV10": 4.6, "PBEsol": 4.63, "RPBE": 4.31}, "top_layer's_d_band_centre_from_the_Fermi_level_eV": {"r²SCAN+rVV10": {"Cu": -2.51}}}, "free_atom": {"moment_muB": {"r²SCAN+rVV10": 6.0, "PBEsol": 6.0, "RPBE": 6.0}}, "run_times": ["r²SCAN+rVV10 relaxation of a bulk metal in the DFT code (1 atoms): 8 s on 8 vCPUs (AMD EPYC).", "r²SCAN+rVV10 relaxation of a clean slab (80 atoms): 375 s on 16 vCPUs (AMD EPYC).", "search for sites and paths on the learned potential PET-OMat-S v1.0.0 (81 atoms): 107 s on 8 vCPUs (AMD EPYC).", "r²SCAN+rVV10 single points that steer the search in the DFT code, 4 runs (81 atoms): 177 to 373 s each on 16 vCPUs (AMD EPYC, AMD EPYC 9755, Intel Xeon 6975P-C).", "search for sites and paths on the learned potential PET-OMat-S v1.0.0, corrected to the DFT points so far, 2 runs (81 atoms): 223 to 324 s each on 8 vCPUs (AMD EPYC).", "r²SCAN+rVV10 points that settle a minimum, and its search for lower states, in the DFT code (81 atoms): 2,231 s on 16 vCPUs (Intel Xeon).", "r²SCAN+rVV10 points that settle a saddle, and its search for lower states, in the DFT code (81 atoms): 592 s on 16 vCPUs (AMD EPYC).", "r²SCAN+rVV10 single point of a clean slab, with the search for lower states, in the DFT code (80 atoms): 366 s on 16 vCPUs (AMD EPYC).", "r²SCAN+rVV10 states of a free atom in the DFT code (1 atoms): 31 s on 8 vCPUs (AMD EPYC).", "r²SCAN+rVV10 single points for the adatom's vibrations in the DFT code, 2 runs (81 atoms): 733 to 874 s each on 16 vCPUs (Intel Xeon).", "PBEsol relaxation of a bulk metal in the DFT code (1 atoms): 7 s on 8 vCPUs (AMD EPYC).", "PBEsol relaxation of a clean slab, 2 runs (80 atoms): 21 to 191 s each on 16 vCPUs (AMD EPYC).", "PBEsol single point of a clean slab, with the search for lower states, in the DFT code (80 atoms): 195 s on 16 vCPUs (AMD EPYC).", "PBEsol states of a free atom in the DFT code (1 atoms): 10 s on 8 vCPUs (AMD EPYC).", "PBEsol points that settle a minimum, and its search for lower states, in the DFT code (81 atoms): 967 s on 16 vCPUs (Intel Xeon).", "PBEsol points that settle a saddle, and its search for lower states, in the DFT code (81 atoms): 898 s on 16 vCPUs (Intel Xeon).", "RPBE relaxation of a bulk metal in the DFT code (1 atoms): 6 s on 8 vCPUs (AMD EPYC).", "RPBE relaxation of a clean slab, 2 runs (80 atoms): 19 to 221 s each on 16 vCPUs (AMD EPYC).", "RPBE single point of a clean slab, with the search for lower states, in the DFT code (80 atoms): 235 s on 16 vCPUs (AMD EPYC).", "RPBE states of a free atom in the DFT code (1 atoms): 10 s on 8 vCPUs (AMD EPYC).", "RPBE points that settle a minimum, and its search for lower states, in the DFT code (81 atoms): 805 s on 16 vCPUs (Intel Xeon).", "RPBE points that settle a saddle, and its search for lower states, in the DFT code (81 atoms): 684 s on 16 vCPUs (Intel Xeon)."]}